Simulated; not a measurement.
{"material": "amorphous Sn₅₅In₂₄Hf₁₄Zn₇ oxide", "family": "amorphous oxide semiconductors", "design": {"base": "Sn", "second": "Zn", "second_percent": 7, "third": "In", "third_percent": 24, "fourth": "Hf", "fourth_percent": 14}, "nominal_atomic_percent": {"Hf": 4.98, "In": 8.54, "O": 64.41, "Sn": 19.57, "Zn": 2.49}, "method": "One cell of this glass, which learned potentials quenched from the melt and DFT then relaxed. One cell's values scatter about the glass's. Springs kept the hot anions from pairing. So fast a quench leaves more disorder than a real glass has, and the composition may really crystallise or unmix. VASP then calculated the cells in r²SCAN+rVV10 at one k-point, without spin. A cell counts as relaxed if no force is over 0.15 eV/Å. A learned potential proposes how the ions follow a strain or a field, and directions in which it slides are pinned. That can leave one cell's modulus a fifth too high. The moduli are Voigt's averages, an upper bound. Neighbours are counted within 1.32 times the cation's usual distance to its three nearest anions, and their means are over the cations. The mean bond length averages each kind of bond's median. The formation energy is from the elements' crystals and molecules, whose runs had their own cutoff and k-meshes, with no correction. The electrons' responses are plain r²SCAN's. ε∞ is from our DFT code, by perturbation theory on a 3×3×3 mesh, with the cells as VASP had relaxed them. The ions' part of κ is VASP's, with Born charges from a finite field at one k-point. The spectrum is VASP's, of independent electrons on a 3×3×3 mesh, with the empty bands raised by HSE06's shift. Tauc's line is fitted where α is 30,000 to 200,000 per cm, and no gap is given where it ends well below the cells' lowest transitions. The index is at 633 nm, from our DFT code's ε∞, with that spectrum's dispersion.", "check_against_measurements": {"summary": "Against measurements on dense films and bulk glasses of oxides and oxynitrides, this method's mean error, and its root-mean-square error in a change, were: density 1% low and 5% (45 cases); Young's modulus 18% low and 21% (29 cases); index 1% high and 3% (34 cases); dielectric constant κ 3% low and 37% (76 cases); Tauc gap 13% low and 23% (31 cases, and 1 with no value). Over amorphous materials of all sorts, they were 1% high and 2% for 50 bond lengths, and 1% high and 13% for 53 coordination numbers. No formation energy or thermal conductivity was compared. Those cases had ε∞ from VASP's finite field at one k-point, so the index and κ with our DFT code's ε∞ haven't been compared with measurements.", "properties": {"density": {"bar": "met", "least_change_taken_as_resolved": "12%"}, "Young's modulus": {"bar": "missed, with an error in a change of 21% (23% among films), against a bar of 11% and 64% for predicting no change", "least_change_taken_as_resolved": "26%"}, "refractive index": {"bar": "missed, with an error in a change of 4.1% among films, against a bar of 3.5% and 19% for predicting no change", "least_change_taken_as_resolved": "7%"}, "dielectric constant κ": {"bar": "missed, with an error in a change of 37% (45% among films), against a bar of 15% and 90% for predicting no change", "least_change_taken_as_resolved": "57%"}, "mean bond length": {"bar": "missed, with an error in a change of 2.7% among films, against a bar of 2% and 22% for predicting no change", "least_change_taken_as_resolved": "4%"}, "mean coordination number": {"bar": "missed, with an error in a change of 13% (15% among films), against a bar of 10% and 69% for predicting no change", "least_change_taken_as_resolved": "17%"}}}, "atoms_in_the_cell": {"Hf": 5, "In": 8, "O": 62, "Sn": 19, "Zn": 2}, "density_g_per_cm3": 6.983, "youngs_modulus_gpa": 108.876, "mean_coordination": 5.882, "mean_bond_length_angstrom": 2.09, "formation_energy_ev_per_atom": -2.036, "static_dielectric_constant": 15.796, "refractive_index": 2.118, "bulk_modulus_gpa": 107.72, "shear_modulus_gpa": 40.883, "electronic_dielectric_constant": 4.291, "hse06_gap_between_levels_at_gamma_ev": 2.557, "failures": [], "structure_from_the_learned_potential": {"cubic_cell_side_angstrom": 10.763, "positions_angstrom": {"Hf": [[7.986, 2.845, 2.547], [5.472, 3.703, 10.383], [3.195, 6.764, 10.426], [3.051, 0.361, 5.108], [3.94, 9.628, 2.124]], "In": [[7.962, 1.179, 9.957], [0.45, 10.681, 8.063], [6.355, 6.459, 8.577], [6.476, 6.953, 1.444], [4.756, 2.015, 2.478], [0.718, 1.244, 2.933], [8.958, 8.267, 9.497], [2.114, 6.839, 6.192]], "O": [[3.874, 2.75, 0.706], [4.609, 10.68, 6.589], [6.993, 1.024, 6.688], [10.623, 0.416, 1.112], [0.293, 6.997, 7.198], [4.063, 7.739, 6.308], [3.54, 7.582, 2.783], [3.995, 9.563, 4.221], [2.597, 10.154, 0.545], [4.667, 8.298, 0.43], [8.253, 7.904, 7.554], [4.528, 10.694, 9.195], [5.083, 3.673, 6.452], [5.954, 8.837, 2.705], [9.946, 2.88, 3.083], [7.162, 4.878, 9.936], [2.276, 5.41, 2.007], [6.905, 9.25, 5.21], [4.017, 2.659, 8.963], [6.34, 3.009, 1.317], [7.123, 7.647, 10.306], [10.459, 3.871, 9.727], [9.238, 10.448, 3.693], [7.622, 10.098, 8.898], [4.95, 0.267, 1.042], [1.943, 5.401, 9.607], [2.101, 10.041, 6.983], [10.28, 5.395, 1.501], [0.307, 5.851, 3.808], [1.205, 2.692, 1.312], [8.334, 5.396, 4.665], [3.032, 5.637, 4.704], [2.818, 0.499, 2.897], [4.896, 5.62, 1.092], [9.371, 7.72, 4.769], [2.872, 7.898, 8.898], [6.369, 2.222, 9.21], [9.565, 4.791, 7.253], [9.751, 10.05, 6.581], [2.096, 4.756, 6.969], [6.888, 5.935, 6.664], [7.204, 3.08, 4.377], [7.832, 5.107, 1.947], [9.817, 1.174, 9.05], [8.866, 2.643, 0.539], [7.139, 0.987, 2.908], [1.821, 3.061, 3.979], [1.631, 1.223, 9.487], [1.46, 8.19, 4.723], [5.612, 8.465, 8.363], [4.633, 5.423, 9.315], [4.738, 1.375, 4.418], [8.314, 7.84, 2.11], [0.962, 0.271, 4.75], [4.668, 3.873, 3.764], [0.283, 8.791, 2.539], [5.749, 6.346, 3.993], [9.696, 6.357, 9.727], [10.724, 9.26, 9.629], [3.072, 1.999, 6.413], [1.695, 7.625, 0.766], [7.559, 10.224, 0.566]], "Sn": [[5.114, 1.744, 7.451], [5.969, 9.461, 10.154], [3.118, 3.717, 5.403], [3.816, 9.224, 7.759], [0.28, 5.374, 8.458], [0.76, 9.435, 0.664], [0.759, 4.167, 2.624], [4.07, 5.569, 2.934], [0.089, 2.063, 10.546], [5.293, 8.198, 4.744], [9.025, 6.438, 6.329], [6.405, 4.673, 5.183], [7.756, 9.838, 2.569], [7.735, 9.856, 6.904], [10.553, 9.382, 4.747], [3.402, 1.094, 10.438], [1.533, 7.233, 2.864], [8.967, 4.79, 0.051], [9.17, 6.311, 3.106]], "Zn": [[3.151, 4.296, 8.49], [6.611, 1.213, 4.817]]}}, "structure_relaxed_by_dft": {"cubic_cell_side_angstrom": 10.726, "positions_angstrom": {"Hf": [[7.964, 2.843, 2.544], [5.44, 3.708, 10.351], [3.188, 6.728, 10.4], [3.031, 0.348, 5.093], [3.919, 9.572, 2.108]], "In": [[7.932, 1.187, 9.923], [0.446, 10.663, 8.01], [6.323, 6.456, 8.539], [6.467, 6.914, 1.449], [4.784, 1.987, 2.469], [0.693, 1.222, 2.918], [8.91, 8.26, 9.488], [2.122, 6.827, 6.193]], "O": [[3.864, 2.739, 0.731], [4.593, 10.629, 6.555], [6.962, 1.016, 6.689], [10.558, 0.407, 1.088], [0.276, 6.98, 7.158], [4.079, 7.696, 6.287], [3.531, 7.549, 2.762], [4.001, 9.526, 4.202], [2.568, 10.132, 0.533], [4.617, 8.259, 0.407], [8.217, 7.879, 7.536], [4.497, 10.68, 9.149], [5.068, 3.656, 6.443], [5.937, 8.798, 2.672], [9.926, 2.877, 3.077], [7.134, 4.86, 9.9], [2.277, 5.385, 1.987], [6.903, 9.228, 5.167], [3.991, 2.668, 8.955], [6.327, 3.014, 1.316], [7.077, 7.622, 10.282], [10.421, 3.856, 9.691], [9.233, 10.443, 3.665], [7.588, 10.072, 8.878], [4.95, 0.232, 1.01], [1.92, 5.37, 9.591], [2.091, 9.984, 6.942], [10.253, 5.376, 1.498], [0.317, 5.815, 3.809], [1.211, 2.667, 1.294], [8.321, 5.367, 4.654], [3.03, 5.617, 4.687], [2.789, 0.463, 2.883], [4.876, 5.587, 1.071], [9.334, 7.699, 4.745], [2.851, 7.828, 8.83], [6.334, 2.22, 9.183], [9.498, 4.778, 7.255], [9.708, 10.017, 6.556], [2.064, 4.733, 6.936], [6.832, 5.944, 6.617], [7.208, 3.057, 4.39], [7.803, 5.09, 1.958], [9.771, 1.185, 8.989], [8.837, 2.631, 0.549], [7.084, 0.983, 2.896], [1.852, 3.043, 3.955], [1.619, 1.223, 9.429], [1.468, 8.163, 4.711], [5.598, 8.462, 8.336], [4.609, 5.418, 9.276], [4.698, 1.388, 4.411], [8.313, 7.818, 2.092], [0.953, 0.283, 4.751], [4.698, 3.866, 3.767], [0.264, 8.752, 2.533], [5.752, 6.331, 3.947], [9.662, 6.353, 9.71], [10.692, 9.231, 9.571], [3.054, 1.977, 6.419], [1.687, 7.599, 0.766], [7.561, 10.187, 0.569]], "Sn": [[5.085, 1.727, 7.445], [5.935, 9.453, 10.141], [3.12, 3.691, 5.394], [3.801, 9.186, 7.735], [0.27, 5.365, 8.43], [0.739, 9.392, 0.655], [0.778, 4.143, 2.61], [4.062, 5.535, 2.919], [0.084, 2.052, 10.495], [5.292, 8.161, 4.728], [8.996, 6.422, 6.31], [6.383, 4.654, 5.155], [7.739, 9.803, 2.568], [7.698, 9.822, 6.887], [10.521, 9.353, 4.738], [3.372, 1.105, 10.403], [1.526, 7.203, 2.864], [8.936, 4.776, 0.05], [9.15, 6.291, 3.1]], "Zn": [[3.129, 4.291, 8.452], [6.582, 1.201, 4.821]]}}, "run_times": ["r²SCAN response to a field in our DFT code, 4 runs (96 to 98 atoms): 31 to 39 s each on one H100."]}